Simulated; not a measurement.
{"formula": "Mn3O2F4", "space_group": "P4_2/mnm", "property": "lattice thermal conductivity", "of": {"temperature_K": 300}, "method": {"name": "the phonons' Boltzmann equation with three-phonon, four-phonon and isotope scattering but none by spins, and wave-like tunnelling between branches, on forces from r²SCAN+U", "program": "The DFT code, phono3py 4.13 and FourPhonon 1.3, with our own scripts for the force constants", "known_error": "In our test of r²SCAN near 300 K on 44 crystals that are bonded in three dimensions, it lay typically 13% above single crystals' measured values and 50% above polycrystals', and one in ten was off by a factor of 2. None of those was a metal or a magnet, or held hydrogen."}, "notes": ["The crystal is taken as perfectly ordered, and any mixing of its elements on one kind of site, as in a solid solution, would usually lower the conductivity, and greatly if their masses differ widely.", "The conductivity is a mean over directions, for the perfect lattice as it is at 0 K, whether or not that survives to this temperature.", "The force constants were fitted to the forces in 34 randomly displaced supercells, with Born charges found by perturbation theory with PBEsol+U, on the crystal as relaxed in that, with a U of 3.9 eV on Mn.", "The strongest bonds set the cubic forces' share, which says little of a loosely held atom.", "The carriers' medians are weighted by the heat that each mode carries, and that of the free path needn't be the product of the other two. These medians follow whichever modes still carry the heat, so more scattering can raise them.", "Branches are counted from the lowest at each wavevector.", "The phonons' mesh has 405 wavevectors, and a listed mode's share of the heat is that of all its equivalent wavevectors together. The modes nearest Γ also stand for the longer waves that the mesh misses, so their shares, and those of the lowest frequencies, depend on the mesh.", "Tunnelling between branches is in the conductivity, and is left out of the shares of the heat and of the medians.", "An element's sites are numbered in the order in which the structure lists them.", "The heat capacity and the diffusivity too are the vibrations' alone.", "Wavevectors q are in the reciprocal axes of the conventional cell.", "The remaining notes are on the crystal's structure and ground state.", "In our tests on five chlorides and bromides, the gap in r²SCAN with a U was up to 1.5 eV too narrow. We have tested no fluoride, whose gap may be several eV too narrow.", "r²SCAN+U can choose the wrong magnetic order, or give one to a crystal that really has none."], "caution": "The crystal's structure or ground state is in some doubt; see the notes after the results.", "values": {"conductivity_W_per_m_K": 8.1, "conductivity_by_axis_W_per_m_K": {"a": 6.5, "b": 6.5, "c": 11}, "isotopically_pure_conductivity_W_per_m_K": 8.1, "conductivity_in_100_nm_grains_W_per_m_K": 6.2, "conductivity_by_axis_within_one_100_nm_grain_W_per_m_K": {"a": 5.2, "b": 5.2, "c": 8.2}, "frequency_below_which_heat_is_carried_in_100_nm_grains_cm-1": {"50%": 98, "90%": 217}, "percent_of_heat_by_the_lowest_three_branches_in_100_nm_grains": 51, "lattice_thermal_diffusivity_mm2_per_s": 2.8, "isochoric_heat_capacity_MJ_per_m3_K": 2.86, "heat_carriers": {"median_free_path_nm": 19, "median_speed_km_per_s": 3.1, "median_lifetime_ps": 5.5, "percent_of_heat_capacity_that_carries_half_the_heat": 2.0}, "frequency_below_which_heat_is_carried_cm-1": {"50%": 83, "90%": 200}, "percent_of_heat_by_frequency_cm-1": {"0 to 25": 7, "25 to 50": 14, "50 to 75": 22, "75 to 100": 16, "100 to 125": 14, "125 to 150": 7, "150 to 175": 5, "175 to 200": 4, "200 to 225": 4, "225 to 250": 2, "over 250": 4}, "percent_of_heat_by_branch": {"1": 27, "2": 16, "3": 17, "4": 6, "5": 4, "6": 3, "7 to 54": 28}, "modes_that_carry_the_most_heat": [{"branch": 3, "at": "q = (1/9, 0, 1/5)", "equivalent_wavevectors": 8, "frequency_cm-1": 69, "speed_km_per_s": 7.0, "lifetime_ps": 11, "percent_of_heat": 4.4}, {"branch": 3, "at": "q = (0, 0, 1/5)", "equivalent_wavevectors": 2, "frequency_cm-1": 58, "speed_km_per_s": 8.0, "lifetime_ps": 28, "percent_of_heat": 3.9}, {"branch": 1, "at": "q = (1/9, 0, 0)", "equivalent_wavevectors": 4, "frequency_cm-1": 24, "speed_km_per_s": 3.1, "lifetime_ps": 67, "percent_of_heat": 3.1}, {"branch": 1, "at": "q = (1/9, 1/9, 1/5)", "equivalent_wavevectors": 8, "frequency_cm-1": 28, "speed_km_per_s": 2.8, "lifetime_ps": 34, "percent_of_heat": 1.9}, {"branch": 7, "at": "q = (1/9, 0, 2/5)", "equivalent_wavevectors": 8, "frequency_cm-1": 121, "speed_km_per_s": 7.2, "lifetime_ps": 5.5, "percent_of_heat": 1.8}, {"branch": 1, "at": "q = (2/9, 1/9, 1/5)", "equivalent_wavevectors": 16, "frequency_cm-1": 47, "speed_km_per_s": 3.9, "lifetime_ps": 9.9, "percent_of_heat": 1.8}, {"branch": 1, "at": "q = (0, 0, 1/5)", "equivalent_wavevectors": 2, "frequency_cm-1": 22, "speed_km_per_s": 3.1, "lifetime_ps": 75, "percent_of_heat": 1.6}, {"branch": 2, "at": "q = (0, 0, 1/5)", "equivalent_wavevectors": 2, "frequency_cm-1": 22, "speed_km_per_s": 3.1, "lifetime_ps": 75, "percent_of_heat": 1.6}], "heat_capacity_weighted_anharmonic_linewidth_percent_of_frequency": 1.9, "cubic_forces_at_classical_thermal_displacements_percent_of_harmonic": 18, "four_phonon_percent_of_heat_carrying_phonons_scattering": 8, "tunnelling_percent_of_conductivity": 7}, "structure": {"cell": {"a": 4.809, "c": 9.223}, "sites": [["Mn", "2a", 0, 0, 0], ["Mn", "4e", 0, 0, 0.3504], ["O", "4f", 0.3162, 0.3162, 0], ["F", "8j", 0.3139, 0.3139, 0.3127]], "relaxed_in": "r²SCAN+U (U = 1.7 eV on Mn)", "starting_structure": "a calculated one from the Materials Project"}, "ground_state": {"method": "r²SCAN+U", "program": "dft", "energy_above_hull_meV_per_atom": 30, "magnetic_order": "antiferromagnetic"}, "notes_on_the_results": {"notes": ["The forces are those of the antiferromagnetic state that was calculated, at 0 K. Its spins or orbitals then have less symmetry than the crystal, so the fit averages the force constants over their domains, and misses the harmonic forces by 2.7%. Heat that the spins carry is left out, and so is their scattering of phonons. That scattering would lower the lattice's part, above all where the spins are disordered. In our test at 300 K, MnF₂, MnO and MnTe, and NiO and Fe₂O₃ with a U, came out at 0.7 to 1.4 times their measured conductivities, but Cr₂O₃ at 3.4 times.", "The conductivity would be 8% higher without four-phonon scattering, and unchanged in the relaxation-time approximation.", "Our own correction for the longest sound waves, which phono3py's mesh samples poorly, gives 10% of the conductivity.", "The grains' walls are taken to scatter every phonon. The conductivity in grains includes 0.56 W/(m K) of tunnelling, which was calculated again with the walls' scattering added to the modes' widths. The values by axis within one grain include tunnelling.", "Tunnelling isn't calculated again for the mean values without four-phonon scattering and with one isotope of each element, but is held at 0.56 W/(m K).", "By the fitted force constants, the lowest optical mode at Γ is 66 cm⁻¹, moving the atoms mostly perpendicular to c, with 84% of its kinetic energy on F and 16% on O; and the lowest mode of the waves that double the cell, at Z, is 55 cm⁻¹, moving the atoms mostly perpendicular to c, with 63% of its kinetic energy on Mn (34% on Mn2 and 30% on Mn1) and 28% on F. A mode can be low because its atoms are heavy, so these shares needn't show which atom is held most loosely.", "A separate calculation of its harmonic spectrum, by frozen waves, found no imaginary mode at its own wavevectors.", "The remaining notes are on the crystal's structure and ground state.", "In its magnetic order, a distortion shifts atoms by up to 0.02 Å, which is averaged out in the structure that is given."]}, "run_times": {"this_property": ["Drawing of randomly displaced supercells: 4 s on 4 vCPUs (AMD EPYC).", "r²SCAN+U single point, 38 runs (spin-polarised): from 59 s (108 atoms, 2×2×2 k-mesh) to 5.6 min (180 atoms, 12 k-points) on 16 vCPUs (AMD EPYC), summing to 72 min.", "PBEsol+U single point, 2 runs (36 atoms, 24 k-points, spin-polarised): 18 to 20 s each on 4 vCPUs (AMD EPYC).", "PBEsol+U single point (36 atoms, 96 k-points, spin-polarised): 20 s on 16 vCPUs (AMD EPYC).", "PBEsol+U search for the lowest filling of the orbitals (36 atoms, 9 k-points, spin-polarised, light settings): 13 s on 4 vCPUs (AMD EPYC).", "PBEsol+U relaxation (36 atoms, 24 k-points, spin-polarised, 6 steps): 16 s on 16 vCPUs (AMD EPYC).", "PBEsol+U single point with band energies, 2 runs (36 atoms, 96 k-points, spin-polarised): 47 s (bands at 71 k-points) and 61 s (bands at 55 k-points) on 16 vCPUs (AMD EPYC).", "PBEsol+U DFPT permittivity and Born charges with their ground state (36 atoms, 48 k-points, further k-points of its own for the field's response, spin-polarised): 2.9 min on 16 vCPUs (AMD EPYC).", "phono3py and FourPhonon, phonon Boltzmann transport with three-phonon scattering and randomly sampled four-phonon processes, after a fit of force constants to given forces (18 atoms, 405 three-phonon q-points): 4.0 min on 16 vCPUs (AMD EPYC).", "Together these used 22 vCPU-hours."]}}